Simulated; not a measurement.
{"molecule": "ReCl5", "what": "How rhenium pentachloride ionises, takes up an electron and breaks into ions, in the gas", "formula": "Cl5Re", "about": "Each species is calculated as one molecule in vacuum, in its lowest form found. Molecules are chosen to fill series, and some have never been made.", "series": ["The ions of MCl5, in the gas", "The ions of ReX5, in the gas", "The ions of ReClₙ, in the gas", "Ions by the loss of Cl from MCl5, in the gas", "Ions by the loss of X from ReX5, in the gas", "Ions by the loss of Cl from ReClₙ, in the gas"], "method": {"program": "PySCF 2.15.1, with density fitting. Our own code converges most of its orbitals, by direct minimisation, moves the atoms, and does some of its sums in a faster order.", "structures": "Relaxed in ωB97X-D3(BJ) and def2-TZVP (def2-SVP on C and H past 12 atoms), with core potentials beyond Kr, and with diffuse s and p functions for an anion. Differences of its forces gave the harmonic vibrations. Hirshfeld's charges and spins rest on spherical, spin-restricted Hartree–Fock atoms in their ground configurations, with fractional fillings.", "search": "A neutral's shapes, conformers and spins were searched with the learned potential OrbMol-v2, and then with DFT. Each ion was relaxed in its likely spins, first in def2-SVP, from the neutral's structure, from forms that the potential proposed and, with up to 8 atoms, from stretched and bent ones. It's the lowest form that any start reached, even if its bonds changed. Other isomers weren't searched for, and may lie lower.", "energies": "Differences of single points on those structures, with all electrons and scalar relativity (X2C), in x2c-TZVPPall with diffuse s, p and d functions (on H, x2c-TZVPall with a diffuse s). Each electronic state is the lowest found in ωB97X-D3(BJ), and the other methods start from it. Open shells are unrestricted, and so is a singlet where that was found to lower it. The main method is ωB97M-V, whose VV10 term is added after convergence, and B2GP-PLYP is a double hybrid. Each species has the spin that is lowest in ωB97M-V, unless all three other functionals put another lower. PBE0, and r²SCAN more so, tend to spread a hole or an extra electron too widely, which makes such ions too stable. An anion counts only if it holds its electron, in ωB97M-V and at its own structure, since the energy of one that doesn't depends on the basis.", "CCSD(T)": "On BHandHLYP's determinant of the same state, in x2c-QZVPPall with diffuse s to f functions (on H, x2c-TZVPPall with diffuse s and p). The empty orbitals are cut to the natural ones with fillings over about 10⁻⁴, and MP2 adds the rest. The valence is correlated, with the outer core of groups 1 to 12 and the filled d shell of groups 13 and 14. It isn't extrapolated to a complete basis.", "shared_terms": "Every method's value includes the same spin–orbit shift, from two-component X2C with Boettger's screening, in a split-valence basis, with 30% exact and 70% non-collinear Slater exchange, whose spin part is scaled where a transition metal's spin would otherwise change. In tests that scaling itself lowered a state by up to 0.14 eV (2% of an ionisation energy), and which states had it isn't recorded. The shift can also miss much of a degenerate level's lowering, which matters most in small radicals of heavy metals. Adiabatic values and thresholds are for 0 K, with the same unscaled zero-point energies. Vertical ones have none. An affinity is positive where the anion lies below the neutral.", "neutrals_whose_search_was_refined_in_PBE0-D3(BJ)_in_dft": ["ReCl5", "ReCl4"]}, "checks_against_measurements": ["On 24 measured vertical ionisation energies of transition metals' compounds (d⁰ and d¹⁰ halides and oxides, metallocenes and two carbonyls), ωB97M-V is off by a mean of 0.22 eV (2.3%), which passes the limit of 5% that was set beforehand, as do its trends. It had no case like this one, so this counts as unchecked.", "On 23 measured adiabatic ionisation energies of transition metals' compounds (small oxides, carbonyls, Cp compounds and three monofluorides), ωB97M-V is off by a mean of 0.22 eV (2.9%), which passes the limit of 5% that was set beforehand, as do its trends. It had no case like this one, so this counts as unchecked.", "On 36 measured adiabatic electron affinities of transition metals' compounds (mostly oxides and carbonyls, with only two halides), ωB97M-V is off by a mean of 0.20 eV (9.8%), which passes the limit of 12% that was set beforehand, as do its trends. It had no case like this one, so this counts as unchecked.", "On 14 measured vertical detachment energies (two thirds of them of metal halides' closed-shell anions), ωB97M-V is off by a mean of 0.13 eV (2.7%), but that is too few to judge. It gave no value for 1 more. Its mean signed error is -2.0%, and its largest is 0.22 eV. Its differences between related molecules are 17% off, and 5 of the 5 that are clearly not zero have the right sign. The other methods' mean errors are PBE0-D3(BJ) 11.1% on 14, r²SCAN-D4 15.0% on 14, B2GP-PLYP-D3(BJ) 5.4% on 14, CCSD(T) 1.2% on 14.", "On 16 measured thresholds of dissociative ionisation (of halomethanes, three hydrides and three carbonyls), ωB97M-V is off by a mean of 0.25 eV (2.1%), which passes the limit of 3% that was set beforehand, as do its trends. It had no case like this one, so this counts as unchecked.", "Vertical affinities and the other thresholds have no check of their own."], "check_of_the_search": "120 of these molecules, of up to 25 atoms, were drawn at random and calculated again from other starts, with twice the search. Of 63 main-group ones, 59 kept their ionisation energies and adiabatic affinity within 0.05 eV (about 0.5% of an ionisation energy), and in 1 a value changed by over 0.2 eV or only one search found the ion. Of 57 with a transition metal, 54 kept their ionisation energies and adiabatic affinity within 0.05 eV (about 0.5% of an ionisation energy), and in none a value changed by over 0.2 eV or only one search found the ion.", "check_in_a_second_code": "Psi4 1.11 repeated ωB97M-V's single points for 56 small molecules drawn at random, from its own first guess and with no search for the electronic state. Of 99 adiabatic ionisation energies and affinities, 88 agree within 0.02 eV (about 0.2% of an ionisation energy, or 1% of an affinity), and 9 differ by over 0.1 eV. In 8 of those Psi4's total energies are the higher, as they would be if it stopped in a higher state. The median difference is 0.3 meV. ", "doubts": ["Some of these results are doubtful; see the notes after them."], "ionisation": {"vertical_ionisation_energy": {"eV": {"ωB97M-V": 9.69, "PBE0-D3(BJ)": 9.36, "r²SCAN-D4": 9.04, "B2GP-PLYP-D3(BJ)": 9.11, "CCSD(T)": 9.38}, "agreement": "They agree on its sign, and span 0.65 eV (7% of ωB97M-V's).", "of_which_eV": {"spin–orbit": -0.08}}, "adiabatic_ionisation_energy": {"eV": {"ωB97M-V": 9.64, "PBE0-D3(BJ)": 9.37, "r²SCAN-D4": 9.17, "B2GP-PLYP-D3(BJ)": 9.19, "CCSD(T)": 9.42}, "agreement": "They agree on its sign, and span 0.47 eV (5% of ωB97M-V's).", "of_which_eV": {"zero-point": 0.02, "spin–orbit": 0.03}}, "the_ion's_relaxation_from_the_neutral's_structure_in_ωB97M-V_eV": -0.18, "the_orbital_that_is_emptied_in_ωB97M-V": {"percent_on": {"Re 5d": 55, "Cl 3p": 44}, "rms_radius_Å": 1.9, "without_that_electron_it_is_a": "doublet"}}, "attachment": {"vertical_electron_affinity": {"eV": {"ωB97M-V": 3.48, "PBE0-D3(BJ)": 3.28, "r²SCAN-D4": 3.07, "B2GP-PLYP-D3(BJ)": 3.18, "CCSD(T)": 3.35}, "agreement": "They agree on its sign, and span 0.41 eV (12% of ωB97M-V's).", "of_which_eV": {"spin–orbit": 0.21}}, "adiabatic_electron_affinity": {"eV": {"ωB97M-V": 4.06, "PBE0-D3(BJ)": 3.79, "r²SCAN-D4": 3.61, "B2GP-PLYP-D3(BJ)": 3.75, "CCSD(T)": 3.96}, "agreement": "They agree on its sign, and span 0.45 eV (11% of ωB97M-V's).", "of_which_eV": {"zero-point": 0.03, "spin–orbit": -0.01}}, "anion's_vertical_detachment_energy": {"eV": {"ωB97M-V": 4.66, "PBE0-D3(BJ)": 4.35, "r²SCAN-D4": 4.06, "B2GP-PLYP-D3(BJ)": 4.24, "CCSD(T)": 4.48}, "agreement": "They agree on its sign, and span 0.60 eV (13% of ωB97M-V's).", "of_which_eV": {"spin–orbit": -0.16}}, "the_ion's_relaxation_from_the_neutral's_structure_in_ωB97M-V_eV": -0.78, "the_extra_electron's_orbital_in_the_relaxed_anion_in_ωB97M-V": {"percent_on": {"Re 5d": 58, "Cl 3p": 40}, "rms_radius_Å": 1.8, "without_that_electron_it_is_a": "triplet"}}, "breaking": {"a_threshold_is": "The least energy that an electron has to bring, for two parts at rest in their lowest forms. An ion can appear later than that, since no barrier or rate of breaking is calculated, and attachment happens only at the molecule's resonances, which aren't calculated either. A negative threshold means that the step gives out energy. To break a bond into neutrals or an ion pair, an electron usually has to excite the molecule first, which can take several eV more than the energy given. Only the breaks that are listed were calculated, and another, such as one within a ligand or the loss of H2 or HX, may need less.", "breaks": [{"parts": [{"species": "ReCl4", "name": "rhenium tetrachloride", "spins": {"ReCl4": "quartet", "ReCl4⁺": "triplet", "ReCl4⁻": "quintet"}, "in_ωB97M-V_eV": {"adiabatic ionisation energy": 8.37, "adiabatic electron affinity": 3.66}}, {"species": "Cl", "name": "chlorine atom", "spins": {"Cl": "doublet", "Cl⁺": "triplet", "Cl⁻": "singlet"}, "in_ωB97M-V_eV": {"adiabatic ionisation energy": 12.99, "adiabatic electron affinity": 3.59}}], "thresholds": [{"bond dissociation energy at 0 K": "ReCl5 → ReCl4 + Cl", "eV": {"ωB97M-V": 2.54, "PBE0-D3(BJ)": 2.71, "r²SCAN-D4": 2.89, "B2GP-PLYP-D3(BJ)": 2.8, "CCSD(T)": 2.62}, "agreement": "They agree on its sign, and span 0.35 eV (14% of ωB97M-V's).", "of_which_eV": {"zero-point": -0.06, "spin–orbit": -0.11}}, {"dissociative ionisation": "e⁻ + ReCl5 → ReCl4⁺ + Cl + 2 e⁻", "eV": {"ωB97M-V": 10.92, "PBE0-D3(BJ)": 10.87, "r²SCAN-D4": 10.83, "B2GP-PLYP-D3(BJ)": 10.86, "CCSD(T)": 10.89}, "agreement": "They agree on its sign, and span 0.09 eV (1% of ωB97M-V's).", "of_which_eV": {"zero-point": -0.04, "spin–orbit": -0.04}, "dissociation_energy_of_ReCl5⁺_into_these_in_ωB97M-V_eV": 1.28}, {"dissociative ionisation": "e⁻ + ReCl5 → ReCl4 + Cl⁺ + 2 e⁻", "eV": {"ωB97M-V": 15.53, "PBE0-D3(BJ)": 15.68, "r²SCAN-D4": 15.92, "B2GP-PLYP-D3(BJ)": 15.68, "CCSD(T)": 15.52}, "agreement": "They agree on its sign, and span 0.40 eV (3% of ωB97M-V's).", "of_which_eV": {"zero-point": -0.06, "spin–orbit": -0.08}, "dissociation_energy_of_ReCl5⁺_into_these_in_ωB97M-V_eV": 5.89}, {"dissociative attachment": "e⁻ + ReCl5 → ReCl4⁻ + Cl", "eV": {"ωB97M-V": -1.11, "PBE0-D3(BJ)": -0.75, "r²SCAN-D4": -0.37, "B2GP-PLYP-D3(BJ)": -0.64, "CCSD(T)": -1.06}, "agreement": "They agree on its sign, and span 0.74 eV (67% of ωB97M-V's).", "of_which_eV": {"zero-point": -0.07, "spin–orbit": -0.03}, "dissociation_energy_of_ReCl5⁻_into_these_in_ωB97M-V_eV": 2.95}, {"dissociative attachment": "e⁻ + ReCl5 → ReCl4 + Cl⁻", "eV": {"ωB97M-V": -1.04, "PBE0-D3(BJ)": -0.81, "r²SCAN-D4": -0.68, "B2GP-PLYP-D3(BJ)": -0.71, "CCSD(T)": -0.91}, "agreement": "They agree on its sign, and span 0.36 eV (35% of ωB97M-V's).", "of_which_eV": {"zero-point": -0.06, "spin–orbit": -0.07}, "dissociation_energy_of_ReCl5⁻_into_these_in_ωB97M-V_eV": 3.02}, {"ion pair": "e⁻ + ReCl5 → ReCl4⁺ + Cl⁻ + e⁻", "eV": {"ωB97M-V": 7.33, "PBE0-D3(BJ)": 7.35, "r²SCAN-D4": 7.26, "B2GP-PLYP-D3(BJ)": 7.35, "CCSD(T)": 7.37}, "agreement": "They agree on its sign, and span 0.11 eV (2% of ωB97M-V's).", "of_which_eV": {"zero-point": -0.04, "spin–orbit": 0.0}}]}], "notes": ["In ωB97M-V the lowest dissociative ionisation here is e⁻ + ReCl5 → ReCl4⁺ + Cl + 2 e⁻, at 10.92 eV. It's the lowest in the other methods too.", "In ωB97M-V the lowest dissociative attachment here is e⁻ + ReCl5 → ReCl4⁻ + Cl, at -1.11 eV. Another is lower in PBE0-D3(BJ), r²SCAN-D4 and B2GP-PLYP-D3(BJ)."]}, "structures": [{"species": "ReCl5", "spin": "triplet", "⟨S²⟩_in_ωB97M-V": 2.01, "spins_relaxed": ["singlet", "triplet"], "electronic_energies_of_other_low_spins_over_this_one_eV": {"singlet": {"ωB97M-V": 0.31, "PBE0-D3(BJ)": 0.3, "r²SCAN-D4": 0.28, "B2GP-PLYP-D3(BJ)": 0.29, "note": "This is a mixture of spins (⟨S²⟩ is 1.00 in ωB97M-V), so the pure singlet's gap may differ much. It's probably about twice as large."}}, "in_ωB97X-D3(BJ)": {"parts": [{"part": "Re", "count": 1, "Hirshfeld_charge_e": 0.46, "Hirshfeld_spin": 1.45}, {"part": "Cl", "count": 2, "distances_Å": {"Re–Cl": 2.293}, "Hirshfeld_charge_e": -0.19, "Hirshfeld_spin": 0.19}, {"part": "Cl", "count": 3, "distances_Å": {"Re–Cl": 2.198}, "Hirshfeld_charge_e": -0.03, "Hirshfeld_spin": 0.05}], "angles_degrees": {"Cl–Re–Cl": [90, 120, 180]}, "zero_point_energy_eV": 0.19, "harmonic_wavenumbers_cm⁻¹": "89 90 154 155 163 174 174 356 378 439 447 447", "atoms_Å": "Re 0.000 0.000 0.000; Cl 1.349 0.170 1.846; Cl -1.353 -0.168 -1.844; Cl -0.615 2.094 0.262; Cl -1.132 -1.611 0.976; Cl 1.751 -0.484 -1.237"}}, {"species": "ReCl5⁺", "spin": "doublet", "⟨S²⟩_in_ωB97M-V": 0.76, "spins_relaxed": ["doublet", "quartet"], "starts_relaxed": {"by the learned potential": 38, "by DFT": 15}, "in_ωB97X-D3(BJ)": {"parts": [{"part": "Re", "count": 1, "Hirshfeld_charge_e": 0.57, "Hirshfeld_spin": 0.74}, {"part": "Cl", "count": 4, "distances_Å": {"Re–Cl": 2.21}, "Hirshfeld_charge_e": 0.06, "Hirshfeld_spin": 0.07}, {"part": "Cl", "count": 1, "distances_Å": {"Re–Cl": 2.123}, "Hirshfeld_charge_e": 0.2, "Hirshfeld_spin": -0.01}], "angles_degrees": {"Cl–Re–Cl": [85, 107, 108, 145, 146]}, "zero_point_energy_eV": 0.206, "harmonic_wavenumbers_cm⁻¹": "17 143 146 168 182 184 247 378 443 444 462 510", "atoms_Å": "Re 0.000 0.000 0.000; Cl 0.589 2.106 -0.318; Cl -1.679 -1.420 0.224; Cl -0.578 0.046 -2.132; Cl 1.791 -1.129 0.156; Cl -0.551 0.666 2.033"}}, {"species": "ReCl5⁻", "spin": "quartet", "⟨S²⟩_in_ωB97M-V": 3.77, "spins_relaxed": ["doublet", "quartet"], "starts_relaxed": {"by the learned potential": 38, "by DFT": 14}, "in_ωB97X-D3(BJ)": {"parts": [{"part": "Re", "count": 1, "Hirshfeld_charge_e": 0.35, "Hirshfeld_spin": 2.28}, {"part": "Cl", "count": 4, "distances_Å": {"Re–Cl": 2.327}, "Hirshfeld_charge_e": -0.29, "Hirshfeld_spin": 0.14}, {"part": "Cl", "count": 1, "distances_Å": {"Re–Cl": 2.244}, "Hirshfeld_charge_e": -0.18, "Hirshfeld_spin": 0.17}], "angles_degrees": {"Cl–Re–Cl": [89, 99, 162]}, "zero_point_energy_eV": 0.163, "harmonic_wavenumbers_cm⁻¹": "59 88 90 134 156 157 174 317 343 344 366 404", "atoms_Å": "Re 0.000 0.000 0.000; Cl 1.646 -0.119 -1.640; Cl -1.346 0.753 1.742; Cl 1.602 -0.607 1.575; Cl -0.951 -2.005 -0.333; Cl -1.301 1.247 -1.471"}}], "notes_on_the_results": {"doubts": ["CCSD(T) is unsure, since its triples move it by 0.70 eV for e⁻ + ReCl5 → ReCl4⁻ + Cl."]}, "run_times": ["ωB97X-D3(BJ) relaxations of a neutral species, with its vibrations, and its single points in four functionals and with spin–orbit coupling, and its ions at that structure, its Hartree–Fock orbitals and its dipole in small fields, in PySCF, 2 runs (5 to 6 atoms): 778 to 2,001 s each on 8 vCPUs (AMD EPYC).", "CCSD(T) in a quadruple-zeta basis, in PySCF, 6 runs (6 atoms): 5,541 to 13,449 s each on 32 vCPUs (AMD EPYC, Intel Xeon).", "search over the ions' shapes, conformers and spins, with the learned potential OrbMol-v2, 2 runs (5 to 6 atoms): 31 to 32 s each on 4 vCPUs (AMD EPYC).", "ωB97X-D3(BJ) relaxations of a cation, with its vibrations, and its single points in four functionals and with spin–orbit coupling, in PySCF, 2 runs (5 to 6 atoms): 760 to 2,467 s each on 8 vCPUs (AMD EPYC).", "ωB97X-D3(BJ) relaxations of an anion, with its vibrations, and its single points in four functionals and with spin–orbit coupling, in PySCF, 2 runs (5 to 6 atoms): 1,219 to 2,834 s each on 8 vCPUs (AMD EPYC).", "CCSD(T) in a quadruple-zeta basis, in PySCF, 6 runs (5 atoms): 1,994 to 4,988 s each on 16 vCPUs (AMD EPYC, Intel Xeon).", "ωB97X-D3(BJ) relaxations of a neutral species, with its vibrations, and its single points in four functionals and with spin–orbit coupling, and its ions at that structure, its Hartree–Fock orbitals and its dipole in small fields, in PySCF (1 atoms): 20 s on 4 vCPUs (AMD EPYC).", "CCSD(T) in a quadruple-zeta basis, in PySCF, 3 runs (1 atoms): 6 to 10 s each on 4 vCPUs (AMD EPYC).", "ωB97X-D3(BJ) relaxations of a cation, with its vibrations, and its single points in four functionals and with spin–orbit coupling, in PySCF (1 atoms): 14 s on 4 vCPUs (AMD EPYC).", "ωB97X-D3(BJ) relaxations of an anion, with its vibrations, and its single points in four functionals and with spin–orbit coupling, in PySCF (1 atoms): 13 s on 4 vCPUs (AMD EPYC)."]}